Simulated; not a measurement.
{"formula": "Zr8Ti", "space_group": "I4/mmm", "property": "electric field gradients and quadrupole couplings", "method": {"name": "r²SCAN", "program": "dft", "known_error": "In our tests on 74 crystals, 83 quadrupole couplings of various elements lay typically 10% from the measured ones, and within 25% four times in five, though small ones can be far off."}, "notes": ["The gradients are for atoms at rest. Vzz is the tensor's principal value of largest size. A coupling is the size of eQVzz/h, for the isotope's tabulated quadrupole moment Q (Stone, IAEA, INDC(NDS)-0833, 2021). A site's number counts its element's sites in the structure's order."], "caution": "Some of these results are doubtful; see the notes after them.", "values": {"sites": {"Zr1": {"Vzz_1e21_V_per_m2": 1.68, "asymmetry": 0.3, "isotope": "91Zr", "quadrupole_coupling_size_MHz": 7.14, "highest_NQR_line_MHz": 2.1}, "Zr2": {"Vzz_1e21_V_per_m2": -1.33, "asymmetry": 0.66, "isotope": "91Zr", "quadrupole_coupling_size_MHz": 5.67, "highest_NQR_line_MHz": 1.59}, "Ti": {"Vzz_1e21_V_per_m2": 0.06, "asymmetry": 0.0, "Vzz_axis": "along c", "isotope": "49Ti", "quadrupole_coupling_size_MHz": 0.368, "highest_NQR_line_MHz": 0.079}}}, "structure": {"cell": {"a": 9.546, "c": 4.472}, "sites": [["Zr", "8h", 0.3376, 0.3376, 0], ["Zr", "8i", 0.3308, 0, 0], ["Ti", "2a", 0, 0, 0]], "relaxed_in": "r²SCAN", "starting_structure": "a calculated one from the Alexandria database"}, "ground_state": {"method": "r²SCAN", "program": "dft", "energy_above_hull_meV_per_atom": 85, "magnetic_order": "none"}, "notes_on_the_results": {"notes": ["At Ti, a coarser mesh of k-points changes the gradient by 19%.", "At Zr1 and Zr2, a coarser mesh of k-points may change the gradient by up to a quarter, or by 0.04 × 10²¹ V/m² where it is small."]}, "run_times": {"this_property": ["r²SCAN single point with electric field gradients (9 atoms, 2,187 k-points): 16 s on 16 vCPUs (AMD EPYC).", "r²SCAN single point with electric field gradients (9 atoms, 1,029 k-points): 28 s on 4 vCPUs (AMD EPYC).", "Together these used 6.1 vCPU-minutes."]}}